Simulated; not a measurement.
{"formula": "Sr2Zn4InSi3", "space_group": "P-4m2", "property": "electric field gradients and quadrupole couplings", "method": {"name": "r²SCAN", "program": "dft", "known_error": "In our tests on 74 crystals, 83 quadrupole couplings of various elements lay typically 10% from the measured ones, and within 25% four times in five, though small ones can be far off."}, "notes": ["The gradients are for atoms at rest. Vzz is the tensor's principal value of largest size. A coupling is the size of eQVzz/h, for the isotope's tabulated quadrupole moment Q (Stone, IAEA, INDC(NDS)-0833, 2021). A site's number counts its element's sites in the structure's order.", "Spin–orbit coupling is left out, which can move the gradients at and beside In. In our tests it moved some heavy elements' by next to nothing, and Bi's in Bi₂Se₃ by over half."], "caution": "Some of these results are doubtful; see the notes after them.", "values": {"sites": {"Sr": {"Vzz_1e21_V_per_m2": 2.75, "asymmetry": 0.43, "isotope": "87Sr", "quadrupole_coupling_size_MHz": 20.3, "highest_NQR_line_MHz": 3.33}, "Zn1": {"Vzz_1e21_V_per_m2": -2.45, "asymmetry": 0.0, "isotope": "67Zn", "quadrupole_coupling_size_MHz": 7.24, "highest_NQR_line_MHz": 2.17}, "Zn2": {"Vzz_1e21_V_per_m2": -2.83, "asymmetry": 0.0, "isotope": "67Zn", "quadrupole_coupling_size_MHz": 8.35, "highest_NQR_line_MHz": 2.5}, "Zn3": {"Vzz_1e21_V_per_m2": -3.49, "asymmetry": 0.59, "isotope": "67Zn", "quadrupole_coupling_size_MHz": 10.3, "highest_NQR_line_MHz": 2.91}, "In": {"Vzz_1e21_V_per_m2": -17.1, "asymmetry": 0.0, "Vzz_axis": "along c", "isotope": "115In", "quadrupole_coupling_size_MHz": 319, "highest_NQR_line_MHz": 53.2}, "Si1": {"Vzz_1e21_V_per_m2": -3.55, "asymmetry": 0.0}, "Si2": {"Vzz_1e21_V_per_m2": 0.36, "asymmetry": 0.2}}}, "structure": {"cell": {"a": 4.317, "c": 10.791}, "sites": [["Sr", "2g", 0, 0.5, 0.2377], ["Zn", "1a", 0, 0, 0], ["Zn", "1b", 0.5, 0.5, 0], ["Zn", "2g", 0, 0.5, 0.6467], ["In", "1c", 0.5, 0.5, 0.5], ["Si", "1d", 0, 0, 0.5], ["Si", "2g", 0, 0.5, 0.872]], "relaxed_in": "r²SCAN", "starting_structure": "a calculated one from the Alexandria database"}, "ground_state": {"method": "r²SCAN", "program": "dft", "energy_above_hull_meV_per_atom": 36, "magnetic_order": "none"}, "notes_on_the_results": {"notes": ["By Löwdin's projections, In's p orbital along the axis of Vzz holds 1.10 electrons, and the two across it 0.73 each on average. These counts move charge from anions to cations, so they compare only between sites with like neighbours, and to about 0.03 electron. In our tests such counts followed large changes of a gradient, but not always those of about 10%.", "At Sr, Zn1, Zn2, Zn3, Si1 and Si2, a coarser mesh of k-points may change the gradient by up to a quarter, or by 0.04 × 10²¹ V/m² where it is small."]}, "run_times": {"this_property": ["r²SCAN single point with electric field gradients, 2 runs (10 atoms): 13 s (968 k-points) and 18 s (1,960 k-points) on 16 vCPUs (AMD EPYC).", "r²SCAN single point (10 atoms, 432 k-points): 28 s on 4 vCPUs (AMD EPYC).", "Together these used 10 vCPU-minutes."]}}